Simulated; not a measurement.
{"formula": "Zn2(SeO4)(TeO3)", "space_group": "P2_1", "property": "relaxed structure and formation energy", "method": {"name": "r²SCAN", "program": "dft", "known_error": "On layered and molecular crystals in our tests, it missed measured formation enthalpies by 0.09 eV per atom on average, and without dispersion forces made volumes 4% too large. Its competing phases and elements may have used any of our builds. Put on one zero, their energies agreed within 0.13 meV per atom in nine of ten, but about one magnetic run in fifty ended in another state."}, "notes": ["A learned potential took the relaxation's first steps, and DFT finished it. No distortion of lower symmetry was looked for, except any that an order of spins or orbitals brings, so the crystal may be unstable against one.", "The values with spin–orbit coupling rest on a further run, with no atom moved. All the others leave it out.", "The hull is built from a list of measured and predicted phases of these elements, in the same method. Most of those were relaxed by a learned potential and then loosely by DFT, which in a few left the potential's cell as it was.", "A label such as Zn1 counts that element's sites, in the structure's order.", "Our list of phases has no other structure of this formula, so none was compared.", "The gap in r²SCAN is typically 20 to 30% too narrow, by our tests."], "structure": {"cell": {"a": 5.189, "b": 8.184, "c": 7.206, "beta": 101.9}, "sites": [["Zn", "2a", 0.0084, 0, 0.2441], ["Zn", "2a", 0.4587, 0.1928, 0.0202], ["Te", "2a", 0.0083, 0.9157, 0.8284], ["Se", "2a", 0.4568, 0.2977, 0.5766], ["O", "2a", 0.1806, 0.7109, 0.8498], ["O", "2a", 0.2142, 0.3762, 1.0005], ["O", "2a", 0.2378, 0.8493, 0.4312], ["O", "2a", 0.2478, 1.0015, 0.0438], ["O", "2a", 0.2902, 0.4601, 0.616], ["O", "2a", 0.31, 0.2241, 0.3665], ["O", "2a", 0.4605, 0.1536, 0.7381]], "relaxed_in": "r²SCAN", "before_relaxation": {"source": "a calculated one from the Open Quantum Materials Database", "space_group": "P2_1", "cell": {"a": 5.168, "b": 8.083, "c": 7.134, "beta": 101.01}, "sites": [["Zn", "2a", 0.0121, 0, 0.2473], ["Zn", "2a", 0.4631, 0.197, 0.0224], ["Te", "2a", 0.0072, 0.9225, 0.8229], ["Se", "2a", 0.4599, 0.2948, 0.5702], ["O", "2a", 0.1789, 0.7129, 0.8427], ["O", "2a", 0.2161, 0.3832, 0.9983], ["O", "2a", 0.2274, 0.8428, 0.4401], ["O", "2a", 0.2548, 0.9988, 0.0438], ["O", "2a", 0.2948, 0.4646, 0.6082], ["O", "2a", 0.3068, 0.2225, 0.3552], ["O", "2a", 0.4564, 0.1462, 0.7336]]}}, "values": {"formation_energy_eV_per_atom": -1.189, "energy_above_hull_meV_per_atom": 38, "cohesive_energy_eV_per_atom": 3.7, "band_gap_eV": 4.06, "gap_is_direct": false, "least_direct_gap_eV": 4.15, "density_g_per_cm3": 4.98, "volume_Å3_per_atom": 13.61, "magnetic_order": "none", "formation_energy_with_spin_orbit_eV_per_atom": -1.183, "band_gap_with_spin_orbit_eV": 4.05, "least_direct_gap_with_spin_orbit_eV": 4.14, "dimensions_of_bonding": 2, "is_polar": true, "nearest_neighbours_Å": {"Se–O": 1.64, "Te–O": 1.88, "Zn–O": 1.92}, "neighbours": {"Zn1": "6 O (5 at 2.02 to 2.15 and 1 at 2.45 Å)", "Zn2": "5 O (4 at 1.92 to 2.06 and 1 at 2.77 Å) [2 more O at 3.03 to 3.12 Å]", "Te": "3 O (1 at 1.88, 1 at 1.89 and 1 at 1.91 Å) [TeO₃ trigonal pyramid]", "Se": "4 O (1 at 1.64, 2 at 1.65 and 1 at 1.66 Å) [SeO₄ tetrahedron]", "O1, O2 and O4": "1 Te at 1.88 to 1.91 Å and 2 Zn at 1.92 to 2.15 Å", "O3, O5 and O7": "1 Se at 1.64 to 1.65 Å and 1 Zn at 2.02 to 2.06 Å (Se–O–Zn 125 to 134°)", "O6": "1 Se at 1.66 Å and 2 Zn at 2.45 and 2.77 Å"}, "shortest_distances_of_other_pairs_Å": {"Zn–Zn": 3.37}, "lowest_mixture_of_other_formulas": [{"formula": "ZnTeO4", "space_group": "Pbcn", "share_of_atoms": 0.545, "formation_energy_eV_per_atom": -1.255, "structure_is_by_analogy": true}, {"formula": "ZnSeO3", "space_group": "Pbca", "share_of_atoms": 0.455, "formation_energy_eV_per_atom": -1.193, "structure_is_from": "the Materials Project"}], "energy_above_that_mixture_meV_per_atom": 38}, "notes_on_the_results": {"notes": ["Through its 6 O, Zn1 shares edges with 1 Zn and 1 Te, and corners with 2 Zn (Zn–O–Zn 117 to 131°), 1 Te and 3 Se. Through its 5 O, Zn2 shares an edge with 1 Zn, and corners with 2 Zn (Zn–O–Zn 117 to 131°), 3 Te and 2 Se. Through its 3 O, Te shares an edge with 1 Zn, and corners with 4 Zn. Through its 4 O, Se shares corners with 5 Zn.", "The strongest bonds, judged by their lengths, form layers, and the shortest contact between those is Zn–O at 2.45 Å.", "The formation energy is relative to hcp Zn, trigonal Te, trigonal Se and O₂ molecules.", "No moments survive from a start with parallel spins.", "The band gap is indirect, from the zone-boundary point k = (0.5, 0.5, −0.5) to Γ. The least direct gap lies at Γ. Here k is in the reciprocal axes of the conventional cell."]}, "run_times": {"relaxation_and_ground_state": ["The learned potential PET-MAD, first guess at the structure, which DFT may not use (22 atoms): 17 s on 4 vCPUs (AMD EPYC).", "r²SCAN single point, 2 runs (22 atoms): 13 s (20 k-points) and 31 s (36 k-points, spin-polarised) on 4 vCPUs (AMD EPYC).", "r²SCAN relaxation, 3 runs (22 atoms): from 15 s (36 k-points, 5 steps) to 20 s (126 k-points, 2 steps) on 16 vCPUs (AMD EPYC), summing to 51 s.", "r²SCAN single point with band energies, 2 runs (22 atoms, 36 k-points): 18 s (bands at 39 k-points) and 24 s (bands at 95 k-points) on 16 vCPUs (AMD EPYC).", "r²SCAN single point with band energies, 2 runs (22 atoms, 36 k-points): 21 s (bands at 8 k-points) and 25 s (bands at 15 k-points) on 4 vCPUs (AMD EPYC).", "r²SCAN+SOC single point with band energies (22 atoms, 20 k-points, bands at 14 k-points): 25 s on 16 vCPUs (AMD EPYC).", "Together these used 39 vCPU-minutes."]}}